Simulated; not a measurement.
{"formula": "Li2ZnGeO4", "space_group": "Pc", "property": "second-order optical susceptibility", "method": {"name": "r²SCAN perturbation theory to third order, for the electrons at low frequency with the ions held", "program": "The DFT code, with our own scripts for the figures over directions", "known_error": "In our tests on 17 crystals with gaps over 1.5 eV in r²SCAN, a main entry was typically 15% from the one measured with infrared light and at worst 3 times it, in NaNO₂, and small entries were far rougher."}, "notes": ["The response has local fields but no excitons, and keeps r²SCAN's own gap, which is about 3.9 eV on its k-mesh, though a mesh can miss the band edges.", "d is half of χ⁽²⁾, in Voigt's notation with x along a, y along b and z normal to both. Symmetry, and Kleinman's at low frequency, gives the entries that aren't listed, and all change sign in the inverted crystal.", "A powder's d is Kurtz and Perry's root mean square over orientations, which ignores phase matching. The largest d is a size, without its sign.", "r²SCAN can make the gap of an oxide of Zn far too narrow and the electrons' response too large, as in our tests it made ZnO's d₃₃ three times what Zu et al. (arXiv:2304.14532) measured.", "The remaining notes are on the crystal's structure and ground state.", "The gap in r²SCAN is typically 20 to 30% too narrow, by our tests."], "values": {"powder_d_pm_per_V": 0.59, "largest_d_with_pump_and_harmonic_polarised_alike_pm_per_V": 1.29, "light_polarised_for_that_d": "at θ = 82° from z and φ = 0° from x", "d_pm_per_V": {"d11": 1.21, "d13": -0.51, "d31": 0.33, "d32": -0.16, "d33": 0.06, "d12": -0.02}, "refractive_indices_for_light_polarised": {"at θ = 1° from z and φ = 0° from x": 1.739, "along a": 1.768, "along b": 1.769}, "miller_ratio_pm_per_V": 0.064}, "structure": {"cell": {"a": 5.028, "b": 5.421, "c": 8.069, "beta": 128.33}, "sites": [["Li", "2a", 0, 0.164, 0], ["Li", "2a", 0.2512, 0.3282, 0.7515], ["Zn", "2a", 0.7462, 0.3343, 0.2477], ["Ge", "2a", 0.4946, 0.1682, 0.5003], ["O", "2a", 0.1436, 0.1751, 0.4997], ["O", "2a", 0.3778, 0.3221, 0.2711], ["O", "2a", 0.6083, 0.1386, 0.0005], ["O", "2a", 0.8375, 0.3211, 0.7289]], "relaxed_in": "r²SCAN", "starting_structure": "a calculated one from the Materials Project"}, "ground_state": {"method": "r²SCAN", "program": "dft", "energy_above_hull_meV_per_atom": 0, "magnetic_order": "none"}, "notes_on_the_results": {"notes": ["Miller's ratio is the powder's d over the cube of the mean linear susceptibility. The run bounds its own numerical error at 0.01 pm/V in an entry of d."]}, "run_times": {"this_property": ["r²SCAN DFPT Raman tensors and χ⁽²⁾ with their ground state (16 atoms, 3×3×3 k-mesh, 90-point k-mesh for the density and further k-points of its own for the field's response): 71 s on 16 vCPUs (Intel Xeon)."]}}